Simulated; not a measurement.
{"fragment": "MoO2Br2", "formula": "MoO2Br2", "covered_by": "H*, 9 in the cell, or 7.3 a nm²", "face": "tetragonal MoSi₂(112)", "about": "Part of a network of reactions for the thermal atomic layer deposition of MoSi2 on itself. The slab was cut from the crystal at rev-vdW-DF2's lattice (a = 3.215, c = 7.867 Å), and is 8.3 Å thick, with its lowest 57% of atoms held and Si outermost. In rev-vdW-DF2 it had the lowest surface energy of 19 endings of 9 low-index faces that aren't polar, each in its smallest cell, at chemical potentials midway between those of the film's equilibria with its two neighbouring solids. In rev-vdW-DF2's tests of this slab with Cl, CO and an adatom, a finer k-mesh than the energies' moved an energy of adsorption by up to 0.02 eV (1.8%), a wider cell (where the site was the same) by 0.03 eV (2.3%), and more held layers by 0.09 eV (7.4%), where the percentages are of those energies' mean size. Its outer atoms shift off their symmetric places, in patterns that lie within 0.02 eV a cell of one another. The film is taken to be this form of the crystal, though it may grow in another, or be amorphous.", "method": "Plane-wave PAW DFT in our DFT code. rev-vdW-DF2 made the structures and vibrations, from starts that learned potentials proposed, and r²SCAN+rVV10, optB88-vdW and RPBE are single points on those structures. optB88-vdW is close kin to rev-vdW-DF2, so their agreement shows little. RPBE has no dispersion, so it binds large fragments too weakly, to the slab and to each other. A star marks what is adsorbed. Energies are electronic, with no zero-point energy unless they say so. PET-MAD ran with D3 dispersion. The slab is Mo24Si60, with its lowest 48 atoms held, in a cell of 1.24 nm² by 27.5 Å, with a dipole correction. Its k-mesh is 2×2 shifted for structures and 3×3 for energies, which are extrapolated from a Gaussian smearing of 0.2 eV. Each energy had a search for lower electronic states. rev-vdW-DF2's also tested for a magnet, and the other methods have spin only where it found one. In a bond or a structure the slab's atoms are marked (s) and the layer's (l), and z is from the slab's highest atom under the layer alone. Atoms count as bonded within 1.22 times the sum of their covalent radii plus 0.1 Å, and hollows of different stacking aren't told apart. Wavenumbers are with the slab held still, so by the reduced mass the stretch of a bond to one of its atoms is too low, by up to about half where that atom is much the lighter. The layer is held still too, so the stretch of a heavy atom's bond to one of its light atoms can be several times too low. The layer's copies are spectators, and whatever the equation names is added to them. Every structure has that same count, which stay whole on the slab but are arranged anew, and its energy is taken against the layer alone, as its own search arranged it, which needn't be the lowest way. What is added can squeeze the spectators into the rest of a small cell, which can cost more than on a wide face at this coverage. Only a metal atom that is added, bare or in a complex, may bond to spectators, and not if one of its ligands is their like. Any other bond to one counts as another species, and so as another step. Whether such a layer would form, or last at a process's temperature, isn't tested here.", "the_layer_alone_in_rev-vdW-DF2": {"copies_by_their_bonds": {"H to 1 Si": 6, "H to 1 Mo and 1 Si": 3}}, "known_errors": ["Against 9 binding energies of H, O and small molecules on Ru, Rh and Ir, derived from measurements, the mean absolute error was 0.33 eV (29% of the mean size) in rev-vdW-DF2, 0.49 (43%) in r²SCAN+rVV10, 0.33 (29%) in optB88-vdW and 0.29 (25%) in RPBE. In rev-vdW-DF2, all of them were too strong. RPBE's error is mostly that of NH₃ and two alkanes, which it binds too weakly or not at all. In rev-vdW-DF2, 7 differences between them of over 0.2 eV (0.61 on average) were 25% off, and 100% had the right sign. So rev-vdW-DF2 missed our pass mark (0.2 eV and 25%, with differences under 50% off and 85% right in sign). Trends between faces are barely tested. No measured case had a halogen, a precursor or a large ligand, or was on Mo or a compound.", "In all 26 whole reactions that were checked against tabulated enthalpies (of metal halides, carbonyls and RuO₄), all four methods put the way from the gaseous precursor to the film too far uphill, by a mean 1.6 to 1.9 eV a molecule (47% to 57% of the mean size). Their spread doesn't show this error, and how it's shared among the steps is unknown.", "That check is of clean faces. Among spectators only two values were checked, water's binding among O on Ru and CO's barrier to burning among O on Rh (with 0.44 of a layer, against the measured 0.5), and the mean absolute error was 0.18 eV (20% of the mean size) in rev-vdW-DF2, 0.33 (37%) in r²SCAN+rVV10, 0.18 (21%) in optB88-vdW and 0.27 (30%) in RPBE. These are too few for a pass.", "A lower arrangement may exist. A fragment that is no step's reactant has seldom had such a start.", "Of 161 random states and tops on covered faces, a search twice as long from another seed found one lower by over 0.1 eV for 29 (18%), by 1.12 eV at most, and only a higher one for 25. It found one for 1 of the 2 that had none.", "In 14 random cases with no spin in the narrower cells, VASP's r²SCAN+rVV10 gave the saddles' heights over their two ends within 0.008 eV of this program's on average (1.0% of their mean size), and 0.04 eV at worst."], "search": "The learned potential PET-MAD relaxed 56 starts, and then 48 changes to the lowest. The starts brought the free molecule down onto the layer or into a hole in it, or took its poses from the clean face, so a lower form may lie behind a barrier. Some were set aside, as it broke up (2 starts). Another learned potential relaxed the lowest again. DFT relaxed 7 of the proposed structures. The given state is from one that was taken from the path of a step.", "reaction": "MoO2Br2(g) → MoO2Br2*", "its_energy_eV": {"covered": {"rev-vdW-DF2": -2.9, "r²SCAN+rVV10": -3.4, "optB88-vdW": -2.91, "RPBE": -0.87, "range": "2.53 eV, 100% of their mean size (0.50 eV without RPBE)", "signs": "agree"}, "clean": {"rev-vdW-DF2": -3.04, "r²SCAN+rVV10": -3.33, "optB88-vdW": -3.1, "RPBE": -1.43}}, "rise_from_the_clean_face_eV": {"rev-vdW-DF2": 0.14, "r²SCAN+rVV10": -0.06, "optB88-vdW": 0.18, "RPBE": 0.56, "range": "0.62 eV, 264% of their mean size (0.24 eV without RPBE)", "signs": "differ"}, "entrance": "PET-MAD pressed the molecule through the layer onto the slab and lifted it off in several ways, and DFT relaxed only the highest point of the lowest one or two, with the height of its centre held and springs that keep its bonds from stretching far, which can raise it. A point whose layer then moved by over 0.8 Å is passed over, so the easiest way in may be lower. It lay 1.7 Å from the slab, and at -0.56 eV against the free molecule in rev-vdW-DF2. So no clear barrier over the gas was seen, but the potential may hide one further in. In rev-vdW-DF2 it takes 0.6 eV/Å to hold it there, so it's on a steep slope, and the top lies elsewhere. The layer moved by up to 0.4 Å in that relaxation, so a point further in may lie higher.", "in_rev-vdW-DF2": {"bonded": "Mo to 2 Mo and 5 Si; Br to 1 Si; O to 1 Mo and 1 Si; O to 2 Si", "bonded_on_the_clean_face": "Mo to 1 Mo and 3 Si; Br to 1 Si; O to 1 Si (×2)", "bonds_to_the_slab_Å": {"Mo1–Si(s)": [2.49, 2.56, 2.61, 2.8, 2.97], "Mo1–Mo(s)": [3.17, 3.18], "Br3–Si(s)": [2.38], "O4–Si(s)": [1.74], "O4–Mo(s)": [2.16], "O5–Si(s)": [1.76, 1.79]}, "own_bonds_Å": {"Mo1–Br2": 2.53, "Mo1–Br3": 2.77, "Mo1–O4": 2.05, "Mo1–O5": 2.13}, "bader_charge_e": -2.73, "bader_charges_e": {"Mo1": 1.02, "Br2": -0.44, "Br3": -0.5, "O4": -1.3, "O5": -1.51}, "work_function_eV": {"the_layer_alone": 4.85, "with_it": 5.03}, "to_the_nearest_spectators_Å": ["O4–H(l) 2.56", "Br2–H(l) 2.90", "Br2–H(l) 3.03"], "structure_Å": "Mo1 0.00 0.00 0.67; Br2 1.34 1.35 2.33; Br3 -2.07 0.94 2.24; O4 1.28 -1.58 0.43; O5 -1.06 -1.80 1.06; Si(s) -0.04 -0.10 -1.89; Mo(s) 2.39 -0.83 -1.26; Mo(s) -0.76 2.34 -1.35; Si(s) -1.76 -1.80 -0.56; Si(s) 1.59 1.62 -0.61; Si(s) 0.24 -2.96 0.64; Si(s) -2.26 0.69 -0.13; H(l) 0.62 -3.52 1.97; H(l) 4.07 0.87 1.47; H(l) 0.54 4.16 1.51"}, "doubts": ["Some of these results are doubtful; see the notes after them."], "notes_on_the_results": {"doubts": ["MoO2Br2*, with the layer, moves an atom of the slab by about 1.28 Å, so it doesn't simply lie on the face as that was cut.", "In rev-vdW-DF2 3 of 5 starts of MoO2Br2* on the clean face didn't stay as they were. The lowest of those became MoO2* + 2 Br*, 1.08 eV below the given state, which may be short-lived."]}, "run_times": ["a search for a fragment's layers with the learned potential PET-MAD (113 atoms): 2,880 s on 16 vCPUs (AMD EPYC).", "anneals by molecular dynamics, and relaxations with a learned potential, and not DFT (93 atoms): 134 s on one shared H100.", "relaxations with a learned potential, and not DFT, 2 runs (93 to 98 atoms): 2 s each on one shared H100.", "rev-vdW-DF2 relaxation of a slab in our DFT code, 12 runs (93 to 98 atoms): 46 to 532 s each on 16 vCPUs (AMD EPYC, Intel Xeon).", "rev-vdW-DF2 single point on a slab in our DFT code, with a search for lower electronic states, 5 runs (93 to 98 atoms): 30 to 543 s each on 16 vCPUs (AMD EPYC, Intel Xeon).", "a search for a fragment's poses with the learned potential PET-MAD (89 atoms): 1,101 s on 16 vCPUs (AMD EPYC).", "a search for a fragment's poses among spectators with the learned potential PET-MAD (98 atoms): 744 s on 16 vCPUs (AMD EPYC).", "r²SCAN+rVV10 single point on a slab in our DFT code, with a search for lower electronic states, 3 runs (93 to 98 atoms): 132 to 354 s each on 16 vCPUs (AMD EPYC, Intel Xeon).", "optB88-vdW single point on a slab in our DFT code, with a search for lower electronic states, 3 runs (93 to 98 atoms): 60 to 103 s each on 16 vCPUs (AMD EPYC, Intel Xeon).", "RPBE single point on a slab in our DFT code, with a search for lower electronic states, 3 runs (93 to 98 atoms): 25 to 73 s each on 16 vCPUs (AMD EPYC, Intel Xeon).", "rev-vdW-DF2 force constants of an adsorbate by finite differences in our DFT code (98 atoms): 389 s on 16 vCPUs (AMD EPYC).", "rev-vdW-DF2 relaxation with a molecule's height held in our DFT code, with the learned potential PET-MAD choosing the steps, 2 runs (98 atoms): 421 to 1,029 s each on 16 vCPUs (Intel Xeon)."]}